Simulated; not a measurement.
{"formula": "Cu(C3H4O3N)2·2H2O", "space_group": "P-1", "property": "band gap and magnetic moments under pressure", "method": {"name": "r²SCAN+rVV10, from cells of slightly less and more volume with the shape and atoms relaxed, at 0 K", "program": "dft", "known_error": "In our tests of r²SCAN on nine mostly stiff crystals without moments, the gap's dE/d ln V was on average 1.0 eV from the measured one and its dE/dP 7 meV per GPa, though a soft crystal's error per GPa can be many times that, and those tests say nothing of a magnet's slopes."}, "notes": ["Its molecules, chains or layers are only weakly bound to one another, so the modulus, and any slope per GPa, is rough.", "The remaining notes are on the crystal's structure and ground state.", "Another structure of this formula may hold other molecules, as an isomer does, and then isn't a form of the same compound.", "r²SCAN binds monovalent Cu in oxides too weakly against divalent Cu and the metal, by about 0.1 eV for each Cu atom in our test against measurement. So it makes Cu₂O unstable against CuO and Cu, though the real one is stable.", "Without a U, the gap in r²SCAN+rVV10 of a compound with moments on an open d shell can be several times too narrow.", "r²SCAN+rVV10 can choose the wrong magnetic order, or give one to a crystal that really has none."], "caution": "The crystal's structure or ground state is in some doubt; see the notes after the results.", "structure": {"cell": {"a": 4.744, "b": 6.314, "c": 8.708, "alpha": 86.96, "beta": 89.33, "gamma": 72.67}, "sites": [["N", "2i", 0.1855, 0.9449, 0.7872], ["H", "2i", -0.0036, 0.7797, 0.483], ["H", "2i", 0.2661, 0.5476, 0.559], ["H", "2i", 0.3483, 0.6058, 0.163], ["H", "2i", 0.3612, 0.7969, 0.5117], ["H", "2i", 0.4327, 0.1394, 0.7779], ["H", "2i", 0.4266, 0.3127, 0.955], ["Cu", "1a", 0, 0, 0], ["C", "2i", 0.0898, 0.3054, 0.1926], ["C", "2i", 0.1068, 0.7983, 0.7153], ["C", "2i", 0.191, 0.7285, 0.5579], ["O", "2i", 0.1503, 0.2405, 0.0552], ["O", "2i", 0.1815, 0.4459, 0.2517], ["O", "2i", 0.3596, 0.0457, 0.7061], ["O", "2i", 0.4157, 0.7324, 0.1211]], "relaxed_in": "r²SCAN+rVV10", "starting_structure": "a measured one from the Crystallography Open Database"}, "values": {"gap_slope_with_pressure_meV_per_GPa": -66.7, "gap_slope_with_log_volume_eV": 1.13, "least_direct_gap_slope_with_log_volume_eV": 1.11, "log_moment_slope_with_log_volume": null, "hydrostatic_bulk_modulus_GPa": 16.9}, "ground_state": {"method": "r²SCAN+rVV10", "program": "dft", "energy_above_hull_meV_per_atom": 250, "band_gap_eV": 1.6, "magnetic_order": "ferromagnetic", "kind_of_order_is_decided_in_this_method": false}, "notes_on_the_results": {"notes": ["With 2% less and more volume (steps of 0.02 in ln V), and the shape and atoms relaxed, in the same magnetic order, the pressure changes by +0.37 and −0.30 GPa, which is a bulk modulus of 16.9 GPa. Each 1% of volume changes a by 0.25%, b by 0.34% and c by 0.22%, and the angles too.", "The r²SCAN+rVV10 gap changes by −22 meV when squeezed and by +23 meV when stretched, so dE/d ln V is 1.13 eV and dE/dP is −66.7 meV per GPa.", "The gap stays direct, so the least direct gap has nearly the same slope.", "The moments are too weak for a slope, at 0.041 μB per atom. From the squeezed cell to the stretched one, the integral of the spin density's size is 0.041, 0.041 and 0.041 μB per atom.", "The remaining notes are on the crystal's structure and ground state.", "Its volume ends 6% smaller than in the measured structure from which it began. The calculation leaves out thermal and zero-point expansion.", "Another structure of this formula, a measured one (COD 7203404) in space group Fdd2, lies 168 meV per atom below the crystal.", "The magnetic order is undecided, since the lowest states are too close to rank with confidence.", "The gap depends on the order: in r²SCAN+rVV10 and on the same k-points, another state, with opposed spins and no net moment, has a gap that is 0.08 eV wider."]}, "run_times": {"this_property": ["r²SCAN+rVV10 relaxation in a fixed cell, 11 runs (29 atoms, 168 k-points, spin-polarised): from 35 s (4 steps) to 1.9 min (8 steps) on 16 vCPUs, summing to 15 min.", "r²SCAN+rVV10 single point with band energies, 3 runs (29 atoms, 168 k-points, bands at 69 k-points, spin-polarised): 26 to 45 s each on 16 vCPUs (Intel Xeon), summing to 1.7 min.", "Together these used 4.3 vCPU-hours."]}}